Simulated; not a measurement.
{"formula": "TlBeCl3", "space_group": "C2/m", "property": "band gap", "method": {"name": "HSE06, without phonons or spin–orbit coupling, but for the values that name the coupling", "program": "dft", "known_error": "In our tests on ten halides of Tl or Pb, HSE06 without spin–orbit coupling missed the measured gap by 0.3 eV on average, either way."}, "notes": ["The change that spin–orbit coupling makes to the gap is from HSE06 made self-consistent with it.", "In our tests on five halides of Tl or Pb, HSE06's gap with the coupling was 0.4 to 1.0 eV narrower than the measured one.", "Coordinates of k are in the reciprocal axes of the conventional cell."], "structure": {"cell": {"a": 10.615, "b": 8.752, "c": 5.171, "beta": 91.94}, "sites": [["Tl", "4i", 0.1729, 0, 0.7498], ["Be", "4g", 0, 0.3441, 0], ["Cl", "4i", 0.3979, 0, 0.2103], ["Cl", "8j", 0.113, 0.2191, 0.2271]], "relaxed_in": "r²SCAN+rVV10", "starting_structure": "a calculated one from the Open Quantum Materials Database"}, "values": {"band_gap_eV": 4.93, "gap_type": "direct", "valence_top_at": "zone-boundary point k = (1, 0, 0)", "conduction_bottom_at": "zone-boundary point k = (1, 0, 0)", "least_direct_gap_eV": 4.93, "band_gap_with_spin_orbit_eV": 4.59, "least_direct_gap_with_spin_orbit_eV": 4.59}, "ground_state": {"method": "r²SCAN+rVV10", "program": "dft", "energy_above_hull_meV_per_atom": 0, "band_gap_eV": 4.35, "band_gap_with_spin_orbit_eV": 3.98, "magnetic_order": "none"}, "run_times": {"this_property": ["HSE06 single point with band energies (10 atoms, 36 k-points, bands at 4 k-points): 7 s on 16 vCPUs (AMD EPYC).", "HSE06 single point (10 atoms, 16 k-points): 5 s on 16 vCPUs (AMD EPYC).", "HSE06+SOC single point (10 atoms, 16 k-points): 29 s on 16 vCPUs (Intel Xeon).", "Together these used 11 vCPU-minutes."]}}